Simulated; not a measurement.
{"formula": "MgCr2Pt9", "space_group": "P4/mmm", "property": "relaxed structure and formation energy", "method": {"name": "r²SCAN", "program": "our DFT code", "known_error": "On magnetic metals in our tests, it missed measured formation enthalpies by 0.08 eV per atom and volumes by 2% on average. Its competing phases and elements may have used any of our builds. Put on one zero, their energies agreed within 0.13 meV per atom in nine of ten, but about one magnetic run in fifty ended in another state."}, "notes": ["A learned potential took the relaxation's first steps, and DFT finished it. No distortion of lower symmetry was looked for, except any that an order of spins or orbitals brings, so the crystal may be unstable against one.", "The values with spin–orbit coupling rest on a further run, with no atom moved and the spins started along c. All the others leave it out. In our tests on six compounds, our DFT code and VASP differed by 0.01 eV per atom on average in the coupling's effect on the formation energy.", "The hull is built from a list of measured and predicted phases of these elements, in the same method. Most of those were relaxed by a learned potential and then loosely by DFT, which in a few left the potential's cell as it was.", "In our tests the cohesive energies of 22 transition metals missed by 0.4 eV per atom on average, and a compound carries its elements' errors in proportion.", "The states at the Fermi level are averaged over about 0.1 eV.", "A label such as Pt1 counts that element's sites, in the structure's order.", "The formation energy is relative to hcp Mg, antiferromagnetic bcc Cr and fcc Pt.", "Our list of phases has no other structure of this formula, so none was compared.", "r²SCAN puts the magnetic metals Cr, Fe and Co too low in energy beside many of their compounds, so one that has been made can seem unstable, most of all where that element is among its competing phases. In our tests, the formation energies of CoSb, Co₂P, Zr₂Co, HfCo₂, FeGe, FeSi and Cr₃Si lay about 0.1 to 0.2 eV per atom above measured ones, but those of Pt's alloys with Cr or Fe (CrPt₃, FePt, FePt₃ and Fe₃Pt) lay about as far below.", "r²SCAN can give a metal moments that are too large, or that the real one lacks, and can choose the wrong order."], "caution": "Some of these results are doubtful; see the notes after them.", "values": {"formation_energy_eV_per_atom": -0.438, "energy_above_hull_meV_per_atom": 0, "cohesive_energy_eV_per_atom": 5.42, "band_gap_eV": 0.0, "states_at_fermi_level_per_eV_per_atom": 0.96, "unenhanced_sommerfeld_coefficient_mJ_per_K2_per_mol_of_atoms": 2.26, "density_g_per_cm3": 17.47, "volume_Å3_per_atom": 14.92, "magnetic_order": "antiferromagnetic", "kind_of_order_is_decided_in_this_method": true, "net_moment_μB_per_formula_unit": 0.0, "formation_energy_with_spin_orbit_eV_per_atom": -0.419, "band_gap_with_spin_orbit_eV": 0.0, "states_at_fermi_level_with_spin_orbit_per_eV_per_atom": 0.98, "dimensions_of_bonding": 3, "is_polar": false, "nearest_neighbours_Å": {"Cr–Pt": 2.75, "Pt–Pt": 2.75, "Mg–Pt": 2.76}, "neighbours": {"Mg": "12 Pt (4 at 2.76 and 8 at 2.79 Å) [cuboctahedron]", "Cr": "12 Pt (8 at 2.75 and 4 at 2.76 Å) [cuboctahedron]", "Pt1": "4 Mg at 2.76 Å and 8 Pt at 2.79 Å [cuboctahedron]", "Pt2": "4 Cr at 2.75 Å and 8 Pt at 2.76 Å [cuboctahedron]", "Pt3": "8 Pt (4 at 2.75 and 4 at 2.76 Å) and 4 Cr at 2.76 Å [cuboctahedron]", "Pt4": "8 Pt (2 at 2.75, 4 at 2.76 and 2 at 2.79 Å), 2 Cr at 2.75 Å and 2 Mg at 2.79 Å [cuboctahedron]"}, "shortest_distances_of_other_pairs_Å": {"Cr–Cr": 3.88, "Mg–Mg": 3.91, "Mg–Cr": 3.93}, "lowest_mixture_of_other_formulas": [{"formula": "MgCrPt6", "space_group": "P4/mmm", "share_of_atoms": 0.667, "formation_energy_eV_per_atom": -0.484, "structure_is_from": "OQMD"}, {"formula": "CrPt3", "space_group": "Pm-3m", "share_of_atoms": 0.333, "formation_energy_eV_per_atom": -0.334, "structure_is_from": "the Materials Project"}], "energy_above_that_mixture_meV_per_atom": -5}, "structure": {"cell": {"a": 3.907, "c": 11.729}, "sites": [["Mg", "1a", 0, 0, 0], ["Cr", "2g", 0, 0, 0.3347], ["Pt", "1c", 0.5, 0.5, 0], ["Pt", "2e", 0, 0.5, 0.5], ["Pt", "2h", 0.5, 0.5, 0.334], ["Pt", "4i", 0, 0.5, 0.1694]], "relaxed_in": "r²SCAN", "before_relaxation": {"source": "a calculated one from the Alexandria database", "space_group": "P4/mmm", "cell": {"a": 3.925, "c": 11.813}, "sites": [["Mg", "1a", 0, 0, 0], ["Cr", "2g", 0, 0, 0.3351], ["Pt", "1c", 0.5, 0.5, 0], ["Pt", "2e", 0, 0.5, 0.5], ["Pt", "2h", 0.5, 0.5, 0.3345], ["Pt", "4i", 0, 0.5, 0.171]]}}, "notes_on_the_results": {"notes": ["The relaxed crystal is itself among the listed phases, one from Alexandria.", "A non-collinear magnetic order, of which none was calculated, is likely to be lower.", "In its magnetic order, a distortion shifts atoms by up to 0.03 Å, which is averaged out in the structure that is given."]}, "run_times": {"relaxation_and_ground_state": ["The learned potential PET-OMat, first guess at the structure, which DFT may not use (12 atoms): 8 s on 4 vCPUs (AMD EPYC).", "Our DFT code, r²SCAN single point, 3 runs (12 atoms, spin-polarised): from 14 s (50 k-points) to 34 s (256 k-points, light settings) on 4 vCPUs (AMD EPYC), summing to 72 s.", "Our DFT code, r²SCAN single point, 15 runs (spin-polarised): from 13 s (24 atoms, 128 k-points, light settings) to 2.6 min (48 atoms, 192 k-points) on 16 vCPUs (AMD EPYC), summing to 8.8 min.", "Our DFT code, r²SCAN relaxation, 3 runs (spin-polarised): from 15 s (12 atoms, 196 k-points, 5 steps) to 1.8 min (48 atoms, 60 k-points, 4 steps) on 16 vCPUs (AMD EPYC), summing to 2.4 min.", "Our DFT code, r²SCAN single point with band energies (48 atoms, 192 k-points, bands at 84 k-points, spin-polarised): 4.6 min on 16 vCPUs (AMD EPYC).", "Our DFT code, r²SCAN single point with density of states (48 atoms, 24 k-points, 192-point k-mesh for the density of states, spin-polarised): 1.9 min on 16 vCPUs (AMD EPYC).", "Our DFT code, r²SCAN+SOC single point with density of states (48 atoms, 24 k-points, 192-point k-mesh for the density of states): 7.8 min on 16 vCPUs (AMD EPYC).", "Together these used 6.9 vCPU-hours."]}}